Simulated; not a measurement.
{"formula": "FeTiF6", "space_group": "C2", "property": "altermagnetism and spin splitting", "method": {"name": "r²SCAN+U (U = 2.5 eV on Fe and 1.4 eV on Ti)", "program": "dft", "known_error": "Its classing of a given order agreed with a second analysis for all 137 antiferromagnets in our tests, so it is as sure as the calculated order and structure."}, "notes": ["The remaining notes are on the crystal's structure and ground state.", "In our tests on five chlorides and bromides, the gap in r²SCAN with a U was up to 1.5 eV too narrow. We have tested no fluoride, whose gap may be several eV too narrow.", "r²SCAN+U can choose the wrong magnetic order, or give one to a crystal that really has none.", "With a U, an order of the d orbitals can distort a crystal far more than it really does."], "caution": "The crystal's structure or ground state is in some doubt; see the notes after the results.", "structure": {"cell": {"a": 4.969, "b": 8.768, "c": 9.358, "beta": 90.26}, "sites": [["Fe", "2a", 0, 0, 0], ["Fe", "2b", 0, 0.3401, 0.5], ["Ti", "4c", 0.008, 0.6717, 0.2507], ["F", "4c", 0.1211, 0.5123, 0.6328], ["F", "4c", 0.1411, 0.8278, 0.135], ["F", "4c", 0.1641, 0.8128, 0.6327], ["F", "4c", 0.1836, 0.1828, 0.6314], ["F", "4c", 0.1865, 0.5256, 0.1341], ["F", "4c", 0.2062, 0.1552, 0.1328]], "relaxed_in": "r²SCAN+U (U = 2.5 eV on Fe and 1.4 eV on Ti)", "starting_structure": "a calculated one from the Alexandria database"}, "values": {"is_altermagnet": false, "largest_spin_moment_within_a_sphere_μB": 3.5}, "ground_state": {"method": "r²SCAN+U", "program": "dft", "energy_above_hull_meV_per_atom": 9, "magnetic_order": "antiferromagnetic"}, "notes_on_the_results": {"notes": ["In the calculated order, spins are opposed in all of the Fe1–Fe1 pairs at 4.97 Å and in all of the Fe2–Fe2 pairs at 4.97 Å. An element's sites are numbered as they come in the structure. The real crystal's pattern can be another.", "It isn't an altermagnet, since a translation takes one spin's atoms to the other's, which makes the two spins' bands the same at every k-point. None of the orders that were searched is one.", "The remaining notes are on the crystal's structure and ground state.", "The crystal's relaxation began in space group P-31c with 16 atoms in the primitive cell, and didn't keep that symmetry.", "The crystal lies 9 meV per atom above another structure of this formula, one from our own calculations in space group P-1."]}}